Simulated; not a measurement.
{"formula": "TaVPt6", "space_group": "P4/mmm", "property": "magnetic moments under pressure", "method": {"name": "r²SCAN, from cells of slightly less and more volume with the shape and atoms relaxed, at 0 K", "program": "dft", "known_error": "In our tests of r²SCAN on three strongly magnetic metals, the net moment's fall with pressure was within 12% of the measured one in two of them, but three times too small in YFe₂, and in 29 crystals whose d ln m/d ln V was 1 or more, another meta-GGA found no magnetic order in half, and typically differed by a factor of two in the rest."}, "notes": ["The values leave out spin–orbit coupling.", "The remaining notes are on the crystal's structure and ground state.", "r²SCAN can give a metal moments that are too large, or that the real one lacks, and can choose the wrong order."], "structure": {"cell": {"a": 3.948, "c": 7.866}, "sites": [["Ta", "1a", 0, 0, 0], ["V", "1b", 0, 0, 0.5], ["Pt", "1c", 0.5, 0.5, 0], ["Pt", "1d", 0.5, 0.5, 0.5], ["Pt", "4i", 0, 0.5, 0.2477]], "relaxed_in": "r²SCAN", "starting_structure": "a calculated one from the Alexandria database"}, "values": {"log_moment_slope_with_log_volume": 0.53, "hydrostatic_bulk_modulus_GPa": 259}, "ground_state": {"method": "r²SCAN", "program": "dft", "energy_above_hull_meV_per_atom": 27, "magnetic_order": "ferromagnetic"}, "notes_on_the_results": {"notes": ["With 2% less and more volume (steps of 0.02 in ln V), and the shape and atoms relaxed, in the same magnetic order, the pressure changes by +5.45 and −4.91 GPa, which is a bulk modulus of 259 GPa. Each 1% of volume changes a by 0.33% and c by 0.34%.", "The integral of the spin density's size, which is 0.32 μB per atom, changes by −1.01% when squeezed and by +1.10% when stretched, so d ln m/d ln V is 0.53. The net moment changes by −0.001 and +0.002 μB per formula unit."]}, "run_times": {"this_property": ["r²SCAN relaxation in a fixed cell, 5 runs (8 atoms, 810 k-points, spin-polarised): from 18 s (1 step) to 65 s (3 steps) on 16 vCPUs (Intel Xeon), summing to 2.8 min."]}}